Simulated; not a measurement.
{"film": "amorphous In–Zn oxide (In:Zn = 1:1)", "defect": "an oxygen vacancy", "method": "Plane-wave PAW DFT in VASP 6.6.1, with the potentials In_d, Ga_d_GW, Zn, O and H, at 450 eV, in a periodic amorphous cell of about 72 metal atoms, made self-consistent at the one k-point (¼, ¼, ¼). Each run begins with a rough one in PBEsol, which in a charged cell gives a BRMIX warning, as it starts from neutral atoms. Every run is a single point at a structure that r²SCAN relaxed in our DFT code, in a cell that a learned potential had quenched. A defect's structure is a minimum from a search about one site. It needn't be the lowest there, nor its charge the stable one. The cell has one defect for about 100 O, and a uniform background cancels any charge. Its O are matched to the perfect film's by the least movement, which also names any vacant site, and a distance from the defect is from the nearest of that site and its H. r²SCAN and LAK are meta-GGAs, and HSE06 is a screened hybrid. A shift is a core electron's binding energy, as XPS sees it, less its element's mean in the perfect cell. An initial-state shift has no hole, and is that of the depth of r²SCAN's 1s level, for the metals too. A shift with the hole comes from the cost in total energy of taking an electron from one atom's O 1s, In 3d, Ga 2p or Zn 2p shell and out of the cell, while the valence electrons relax, without spin, and the atoms and the other core electrons are held. That cost less the 1s level's depth is set against its mean over eight O, or two atoms of that metal, drawn at random from the perfect cell, and the difference is added to the initial-state shift. A defect's cell is aligned with the perfect one on the levels of the half of the atoms that lie furthest from the defect. The atoms described are any hydroxyl's O, the nearest metal to any H on metal and, where electrons are trapped, the nearby metal or pair of metals whose spheres gain most s electrons in r²SCAN. Beside an H, those must also match the metals that hold the electrons in our DFT code. If that leaves no O or no metal, the most changed one is added, which is that within 4 Å whose 1s level the defect moves most, up or down. In, Ga and Zn count as bonded to O within 2.65, 2.35 and 2.5 Å, and to H within 2.45, 2.2 and 2.25, and H to O within 1.3.", "film's_making": "The film is modelled by 7 cubic, periodic and stoichiometric cells of 162 atoms, with no surface and no hydrogen of their own. A learned potential cooled each from a melt, at 10 K/ps from 1,900 to 700 K, at no pressure. 5 more of this film's cells were dropped for beginning to crystallise. r²SCAN relaxed the cells to zero pressure, though a cube keeps a shear stress of about 1 GPa, and aged them: it put a vacancy (neutral, and +2) or a proton at each O, or a hydride beside each metal atom, relaxed, undid that and relaxed again, and kept any form that was over 0.04 eV lower with no O–O or metal–metal bond. A wider search can still find lower ones. A sputtered or ALD film isn't made so, and its structure may differ.", "known_errors": "An initial-state shift can have the wrong sign beside a defect: in our first 450 or so defects, r²SCAN's hole added 0.4 to 1.0 eV at a hydroxyl, and took 0.3 to 1.0 eV from a metal with trapped electrons, 0.2 ± 0.1 from a hydride's metal and 0.1 ± 0.2 from an O beside a vacancy. Beside a charged defect that was alone, with no free carriers, the shifts would be roughly 0.2 eV higher for each positive charge and lower for each negative one, which can be 100% of them, and that isn't added. The few drawn atoms leave the zero of the shifts with a hole unsure by about 0.04 eV, or 8% of a shift of 0.5 eV. In five defects' cells, a cutoff of 600 eV or four k-points moved r²SCAN's shifts by at most 0.01 eV, or 2% of their mean size. Between gases, such shifts were within about 5% of those of PySCF with all electrons, though each metal had only two or three gases. No larger cell was tried, and no second code has repeated a film.", "lab_check": "Against hydroxyls' measured O 1s shifts in eight crystalline hydroxides and oxyhydroxides, r²SCAN's were 14% (0.16 eV) off on average, mostly too small, which passes our bar of 25%. LAK's and HSE06's were 12% off. In amorphous InGaZnO₄, ZnGa₂O₄ and ZnAl₂O₄, seven separations of O 1s from a metal's line, less the same in that metal's own oxide, were 92% (0.23 eV) off in r²SCAN, which misses that bar, though the sources themselves scatter by 0.1 to 0.3 eV. The shifts of metal–metal bonds in GaSe and InSe had the right sign and were 33% too small, but are too few for a test. No shift at a vacancy or a hydride was checked.", "series": "XPS shifts: oxygen vacancies in amorphous In–Zn oxide (In:Zn = 1:1)", "cell": {"name": "cell 4, site 139", "atoms_with_no_defect": "In36 Zn36 O90", "side_Å": 12.76, "film's_density_g/cm³": 6.32}, "charge": "0", "metals_about_the_vacant_site_in_the_perfect_film": "In2Zn3", "atoms_within_4_Å_of_the_defect_or_described_below,_by_their_numbers_in_this_cell,_xyz_in_Å": "the vacant site: 0.00 0.00 0.00; Zn 50: 1.30 0.70 0.84; In 25: 0.34 1.03 -1.68; Zn 47: 0.60 -2.09 0.45; Zn 55: -2.05 -0.93 -1.23; In 23: -1.37 -0.45 2.17; O 140: -0.55 -2.55 -0.92; O 98: 0.58 0.28 2.70; O 121: -2.70 -0.90 0.59; O 85: -1.76 0.81 -2.22; O 79: 1.57 -0.75 -2.60; O 143: -1.75 1.68 1.98; O 100: -0.46 -2.33 2.13; O 158: 3.18 0.27 0.22; Zn 39: -1.95 2.66 0.34; O 97: -0.36 3.20 -0.88; O 135: 2.19 -2.12 1.40; O 124: 1.59 2.55 1.59; Zn 48: 3.30 -0.58 -1.54; O 89: 1.99 2.48 -1.98; In 15: 0.45 -2.61 -2.75; In 19: 0.00 2.39 3.13", "about_this_form": ["In r²SCAN this form's highest filled level lies 0.3 to 0.7 eV under the conduction edge. "], "atoms": [{"line": "O 1s of atom 140", "is": "the most changed O within 4 Å", "neighbours_(and_how_many_O_each_metal_has)": "Zn at 1.85 Å (3 O), In at 2.09 Å (5 O), Zn at 2.10 Å (4 O), Zn at 2.22 Å (4 O)", "from_the_defect_Å": 2.76, "in_the_perfect_film": "Zn at 1.88 Å (4 O), Zn at 2.02 Å (4 O), In at 2.06 Å (5 O), Zn at 2.25 Å (5 O)", "moved_from_there_Å": 0.12, "initial-state_shift_in_r²SCAN_eV": 0.77, "of_which_the_change_from_the_perfect_film_eV": 0.35, "shift_with_the_hole_eV": {"r²SCAN": 0.7, "LAK": 0.67, "HSE06": 0.7}}, {"line": "In 3d of atom 25", "is": "a metal with a share of the trapped electrons", "neighbours": "O at 2.18, 2.21, 2.27, 2.35 and 2.41 Å; nearest metal Zn at 2.71 Å", "from_the_defect_Å": 2.0, "in_the_perfect_film": "O at 2.12, 2.14, 2.15, 2.23, 2.28 and 2.34 Å; nearest metal Zn at 3.05 Å", "moved_from_there_Å": 0.17, "s_electrons_gained_in_r²SCAN": 0.11, "initial-state_shift_in_r²SCAN_eV": 0.27, "of_which_the_change_from_the_perfect_film_eV": 0.15, "shift_with_the_hole_eV": {"r²SCAN": -0.34, "LAK": -0.33, "HSE06": -0.43}}, {"line": "Zn 2p of atom 50", "is": "a metal with a share of the trapped electrons", "neighbours": "O at 2.02, 2.02 and 2.05 Å; nearest metal In at 2.71 Å", "from_the_defect_Å": 1.7, "in_the_perfect_film": "O at 1.95, 1.96, 1.97 and 2.01 Å; nearest metal Zn at 2.88 Å", "moved_from_there_Å": 0.3, "s_electrons_gained_in_r²SCAN": 0.05, "initial-state_shift_in_r²SCAN_eV": 0.96, "of_which_the_change_from_the_perfect_film_eV": 0.7, "shift_with_the_hole_eV": {"r²SCAN": 0.14, "LAK": 0.08, "HSE06": 0.09}}], "other_atoms_within_4_Å": {"columns": "the atom (and its neighbours), its distance from the defect in Å, its initial-state shift in r²SCAN, and the change in that from the perfect film, in eV", "rows": ["Zn 47 (3 O, was 4 O) 2.22 1.09 0.88", "Zn 55 (4 O, was 5 O) 2.57 0.28 0.20", "In 23 (5 O, was 6 O) 2.61 -0.05 0.29", "O 98 (In2Zn2) 2.78 0.11 0.16", "O 121 (In2Zn2) 2.91 0.41 0.22", "O 85 (In2Zn2) 2.94 -0.01 0.06", "O 79 (In3Zn) 3.13 0.34 -0.11", "O 143 (In3Zn) 3.13 0.26 0.11", "O 100 (In2Zn2) 3.19 -0.02 0.26", "O 158 (InZn3) 3.20 0.20 -0.10", "Zn 39 (4 O) 3.32 0.24 0.09", "O 97 (In3Zn) 3.34 0.10 -0.15", "O 135 (InZn3) 3.35 -0.01 0.15", "O 124 (In2Zn2) 3.40 0.05 -0.10", "Zn 48 (4 O) 3.69 -0.14 -0.04", "O 89 (In3Zn) 3.74 0.29 -0.20", "In 15 (5 O) 3.82 0.32 0.01", "In 19 (6 O) 3.94 0.04 0.06"]}, "initial-state_shifts_in_r²SCAN_of_the_cell's_89_O": {"mean_change_from_the_perfect_film_of_the_12_within_4_Å_eV": 0.05, "greatest_eV": {"here": 0.77, "at_the_same_sites_in_the_perfect_film": 0.67}, "number_over_+0.8_eV": {"here": 0, "at_the_same_sites_in_the_perfect_film": 0}}, "mean_seconds_for_one_hole_on_16_vCPUs,_with_the_last_two_starting_from_r²SCAN's_orbitals": {"the start in PBEsol": 181, "r²SCAN": 356, "LAK": 408, "HSE06": 2041}, "run_times": ["r²SCAN ground state, with core levels and field gradients, in VASP, 2 runs (161 to 162 atoms): 439 to 803 s each on 16 vCPUs (AMD EPYC, Intel Xeon).", "single points with a core hole in r²SCAN, then LAK, then HSE06, in VASP, 3 runs (161 atoms): 2,200 to 3,644 s each on 16 vCPUs (AMD EPYC, Intel Xeon).", "LAK ground state, with core levels and field gradients, in VASP (161 atoms): 688 s on 16 vCPUs (Intel Xeon).", "HSE06 ground state, with core levels and field gradients, in VASP (161 atoms): 2,143 s on 16 vCPUs (AMD EPYC)."]}